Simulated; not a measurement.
{"formula": "Cs2Cu2Sb2Se5", "space_group": "P-1", "property": "orbital make-up of the electronic states", "method": {"name": "r²SCAN+rVV10, with Löwdin's projections of the states", "program": "our DFT code", "known_error": "In our tests on 61 crystals, our DFT code and VASP agreed within 0.05 eV on a centre and 1 point on a share nine times in ten, but another choice of orbitals often changes a share by 10 to 60% of itself, and typically moves a centre by 0.1 eV, or by 0.3 for an early metal's d and 0.7 for a metal's p."}, "notes": ["Our DFT code projects the states on free atoms' orbitals, made orthogonal by Löwdin's method, and our own script averages over energy, so counts and shares are approximate.", "A shell's centre is the mean energy of the middle 80% of its filled states, over all its element's atoms, and its marks are the means around their 10% and 90% points. Its count includes its share of the bonds, so a formally empty shell has one too.", "Energies are from the valence-band top, and states are counted down to −12 eV, or −17 for Cs 5p, Sb 5s, Sb 5p and Se 4p. A shell may have gaps between its marks, so its centre is a mean and needn't be a level. Weight in a distant band can pull a mark far out, and the centre too.", "The shares of the highest filled and the lowest empty state are means over any states that are degenerate with them. Those within 0.3 eV can differ, since a flatter band nearby can outweigh that state.", "The rest of the states lies in shells that aren't named, such as most elements' outer s, or in no orbital, as between the atoms. Most metals' empty p shells aren't projected on, so their neighbours' counts and shares take in part of that weight.", "The empty d shell of Cs isn't projected on, so the other atoms' shares take in part of that weight.", "These states are calculated without spin–orbit coupling, which would split Cs 5p, Sb 5p and Se 4p.", "The remaining notes are on the crystal's structure and ground state.", "r²SCAN+rVV10 puts Cu's and Ag's filled d levels too high, so such a compound's gap is typically 0.6 to 1.1 eV too narrow, and can close."], "values": {"filled_shells": {"Cs 5p": {"electrons_per_atom": 6.0, "centre_eV": -8.91, "lower_mark_eV": -9.1, "upper_mark_eV": -8.7}, "Cu 3d": {"electrons_per_atom": 9.8, "centre_eV": -2.05, "lower_mark_eV": -3.6, "upper_mark_eV": -0.8}, "Sb 5s": {"electrons_per_atom": 1.8, "centre_eV": -9.37, "lower_mark_eV": -14.3, "upper_mark_eV": -2.9}, "Sb 5p": {"electrons_per_atom": 2.7, "centre_eV": null, "lower_mark_eV": null, "upper_mark_eV": -1.8}, "Se 4p": {"electrons_per_atom": 4.8, "centre_eV": -3.04, "lower_mark_eV": -5.8, "upper_mark_eV": -0.9}}, "shares_within_0.3_eV_of_the_valence_band_top_percent": {"Se 4p": 49, "Cu 3d": 45, "Sb 5p": 2, "the rest": 3}, "shares_within_0.3_eV_of_the_conduction_band_bottom_percent": {"Sb 5p": 38, "Se 4p": 37, "Sb 5s": 7, "Cu 3d": 3, "the rest": 14}, "shares_of_the_highest_filled_state_percent": {"Se 4p": 53, "Cu 3d": 44, "Sb 5p": 1, "the rest": 2}, "shares_of_the_lowest_empty_state_percent": {"Sb 5p": 37, "Se 4p": 36, "Sb 5s": 8, "Cu 3d": 4, "the rest": 15}}, "structure": {"cell": {"a": 7.589, "b": 8.762, "c": 10.285, "alpha": 91.85, "beta": 92.28, "gamma": 103.56}, "sites": [["Cs", "2i", 0.2354, 0.4467, 0.386], ["Cs", "2i", 0.2366, 0.302, 0.9041], ["Cu", "2i", 0.0947, 0.9913, 0.6094], ["Cu", "2i", 0.3734, 0.8691, 0.5719], ["Sb", "2i", 0.3006, 0.856, 0.8813], ["Sb", "2i", 0.3187, 0.9215, 0.2617], ["Se", "2i", 0.0161, 0.1154, 0.1862], ["Se", "2i", 0.0718, 0.8001, 0.4221], ["Se", "2i", 0.2434, 0.6793, 0.0872], ["Se", "2i", 0.3498, 0.6538, 0.7149], ["Se", "2i", 0.4155, 0.16, 0.6092]], "relaxed_in": "r²SCAN+rVV10", "starting_structure": "a measured one from the Crystallography Open Database"}, "ground_state": {"method": "r²SCAN+rVV10", "program": "our DFT code", "energy_above_hull_meV_per_atom": 6, "magnetic_order": "none"}, "notes_on_the_results": {"notes": ["Part of Sb 5p lies far down, among the s bands, which pull its lower mark down to −11.2 eV, and can pull its centre too, which comes out at −4.50 eV, so neither is given as a value.", "The highest energy at which Cs 5p holds most of the states is −8.55 eV, with no empty range between that and the next filled states."]}, "run_times": {"this_property": ["Our DFT code, r²SCAN+rVV10 single point with density of states (22 atoms, 48 k-points, 336-point k-mesh for the density of states): 2.9 min on 16 vCPUs (AMD EPYC)."]}}